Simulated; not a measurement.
{"formula": "YIr3Al2", "space_group": "P6/mmm", "property": "electric field gradients and quadrupole couplings", "method": {"name": "r²SCAN", "program": "dft", "known_error": "These runs use's own PAW data, which differ from the ground state's."}, "notes": ["The gradients are for atoms at rest. Vzz is the tensor's principal value of largest size. A coupling is the size of eQVzz/h, for the isotope's tabulated quadrupole moment Q (Stone, IAEA, INDC(NDS)-0833, 2021).", "Spin–orbit coupling is left out, which can move the gradients at and beside Ir. In our tests it moved some heavy elements' by next to nothing, and Bi's in Bi₂Se₃ by over half."], "caution": "Some of these results are doubtful; see the notes after them.", "structure": {"cell": {"a": 5.534, "c": 3.812}, "sites": [["Y", "1a", 0, 0, 0], ["Ir", "3g", 0.5, 0, 0.5], ["Al", "2c", "1/3", "2/3", 0]], "relaxed_in": "r²SCAN", "starting_structure": "a calculated one from the Alexandria database"}, "values": {"sites": {"Y": {"Vzz_1e21_V_per_m2": 4.28, "asymmetry": 0.0}, "Ir": {"Vzz_1e21_V_per_m2": 23.6, "asymmetry": 0.78, "Vzz_axis": "along c", "isotope": "191Ir", "quadrupole_coupling_size_MHz": 466, "highest_NQR_line_MHz": 256}, "Al": {"Vzz_1e21_V_per_m2": -3.07, "asymmetry": 0.0, "isotope": "27Al", "quadrupole_coupling_size_MHz": 10.9, "highest_NQR_line_MHz": 3.26}}}, "ground_state": {"method": "r²SCAN", "program": "dft", "energy_above_hull_meV_per_atom": 100, "magnetic_order": "none"}, "notes_on_the_results": {"notes": ["By Löwdin's projections in the DFT code, Ir's d orbitals hold 8.15 electrons, and dxy + dx²−y² − (dxz + dyz)/2 − dz² is −0.17, with z along the axis of Vzz. These counts move charge from anions to cations, so they compare only between sites with like neighbours, and to about 0.03 electron. A positive imbalance makes Vzz more positive, but uneven p orbitals, which aren't counted, often outweigh it.", "The gradient at Ir is less sure than the known error says.", "At Y and Al, a coarser mesh of k-points may change the gradient by up to a quarter, or by 0.04 × 10²¹ V/m² where it is small."]}, "run_times": {"this_property": ["r²SCAN single point with electric field gradients (6 atoms, 4,725 k-points): 76 s on 4 vCPUs (Intel Xeon).", "r²SCAN single point with electric field gradients on a coarser k-mesh as a check (6 atoms, 2,448 k-points): 50 s on 4 vCPUs (Intel Xeon).", "r²SCAN single point (6 atoms, 1,053 k-points): 16 s on 4 vCPUs (Intel Xeon).", "Together these used 9.5 vCPU-minutes."]}}